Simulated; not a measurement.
{"formula": "La5Sn2O12", "space_group": "C2/m", "property": "plasma frequency and Fermi velocity", "method": {"name": "r²SCAN", "program": "The DFT code and BoltzTraP2 26.3.1", "known_error": "In our tests on 28 metals, its plasma frequencies missed the measured ones by 13% in the median and were mostly too high, most of all in the magnets Fe and FeSn, at 1.7 and 2.6 times the measured."}, "notes": ["BoltzTraP2 interpolated the bands from 516 irreducible k-points. The sums over the Fermi surface are at 300 K, without spin–orbit coupling. The plasma frequency is Drude's, unscreened. All electrons are taken to have one mean free path λ, which isn't calculated. Correlations that make electrons heavier are left out.", "These are the figures of the magnetic order that is given, and can change much with that order.", "The remaining notes are on the crystal's structure and ground state.", "Without a U, r²SCAN can turn an insulating oxide or halide with moments into a metal.", "r²SCAN can give a metal moments that are too large, or that the real one lacks, and can choose the wrong order."], "structure": {"cell": {"a": 13.099, "b": 6.216, "c": 7.751, "beta": 107.09}, "sites": [["La", "2a", 0, 0, 0], ["La", "4i", 0.3027, 0, 0.6605], ["La", "4i", 0.3055, 0, 0.1428], ["Sn", "4h", 0, 0.2431, 0.5], ["O", "4i", -0.0001, 0, 0.682], ["O", "4i", 0.4986, 0, 0.6788], ["O", "8j", 0.1556, 0.2482, 0.0757], ["O", "8j", 0.1632, 0.2655, 0.5834]], "relaxed_in": "r²SCAN", "starting_structure": "a calculated one from the Alexandria database"}, "values": {"plasma_frequency_eV": 0.62, "rms_fermi_velocity_1e5_m_per_s": 0.65, "resistivity_times_mean_free_path_1e-16_ohm_m2": 94.0, "lowest_plasma_frequency_eV": 0.48, "highest_plasma_frequency_eV": 0.73, "resistivity_times_mean_free_path_along_best_axis_1e-16_ohm_m2": 73.0, "resistivity_times_mean_free_path_along_worst_axis_1e-16_ohm_m2": 128, "spin_polarisation_of_current_percent": -100}, "ground_state": {"method": "r²SCAN", "program": "dft", "energy_above_hull_meV_per_atom": 64, "magnetic_order": "ferromagnetic"}, "notes_on_the_results": {"notes": ["The plasma frequency is 0.73 eV along b, 0.61 at 14° from the normal to the bc plane and 0.48 at 14° from c, with a root mean square of 0.62.", "The resistivity times λ is 73.0 × 10⁻¹⁶ Ω m² along b, 96.0 at 13° from the normal to the bc plane and 128 at 13° from c, with a harmonic mean of 94.0.", "The mean plasma frequency is 0.02 eV for the majority spin and 0.62 eV for the minority spin, which add in squares. In these sums the two spins have 0.00 and 0.54 states per eV and atom. With one relaxation time, the current's spin polarisation is 100%, in favour of the minority spin."]}, "run_times": {"this_property": ["r²SCAN single point with band energies, 5 runs (19 atoms, 300 k-points, spin-polarised): from 44 s (bands at 72 k-points) to 83 s (bands at 516 k-points) on 16 vCPUs (AMD EPYC), summing to 5.5 min.", "BoltzTraP2, band interpolation and Boltzmann transport, 3 runs (19 atoms, 17 bands): from 5 s (72 irreducible k-points) to 6 s (516 irreducible k-points) on 4 vCPUs (AMD EPYC), summing to 16 s.", "Together these used 89 vCPU-minutes."]}}